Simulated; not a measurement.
{"formula": "BiB3O6", "space_group": "C2", "property": "the elastic constants, and the bulk, shear and Young's moduli", "method": {"name": "small strains, starting from the crystal as relaxed in vdW-DF3-opt2", "program": "VASP 6.6.1", "run_in": "vdW-DF3-opt2", "as_run": ["VASP strained the relaxed crystal, in vdW-DF3-opt2."], "by_quantity": ["bulk modulus: vdW-DF3-opt2, Hill's mean"], "in_general": "The cell is strained slightly along each independent direction, its atoms are relaxed, and the elastic constants are read from the stresses, in the ground state's own method and magnetic order. The moduli are Hill's means for a dense polycrystal at 0 K. They say how a perfect crystal gives at first, and nothing of when it yields or breaks. Our DFT code, VASP or ABINIT gives the forces and stresses, and our own scripts fit the constants to them. Outside our DFT code they also relax the atoms, and they correct VASP's stress for its cutoff."}, "notes": ["VASP strained the relaxed crystal, in vdW-DF3-opt2."], "caution": "Some of these results are doubtful; see the notes after them.", "structure": {"cell": {"a": 7.239, "b": 4.856, "c": 6.525, "beta": 104.72}, "sites": [["Bi", "2a", 0, 0, 0], ["B", "2b", 0, 0.6825, 0.5], ["B", "4c", 0.2487, 0.536, 0.3054], ["O", "4c", 0.0914, 0.8667, 0.6825], ["O", "4c", 0.1432, 0.5076, 0.4476], ["O", "4c", 0.2098, 0.6911, 0.1235]], "relaxed_in": "vdW-DF3-opt2", "starting_structure": "a measured one from the Crystallography Open Database"}, "values": {"bulk_modulus_in_GPa": 47, "shear_modulus_in_GPa": 31, "Young's_modulus_in_GPa": 77}, "notes_on_the_results": {"notes": ["Elastic constants in GPa (atoms relaxed under strains of about 1%, x along a and y in the plane of a and b): C₁₁ = 224, C₁₂ = 63.1, C₁₃ = 67.5, C₂₂ = 40.0, C₂₃ = 7.7, C₃₃ = 124, C₄₄ = 17.9, C₅₅ = 80.9, C₆₆ = 71.1, C₁₅ = −61.7, C₂₅ = 12.2, C₃₅ = −54.6, C₄₆ = −3.8.", "A polycrystal, by Hill's mean: bulk modulus 47.0 GPa, shear modulus 31.4 GPa, Young's modulus 77.1 GPa, Poisson's ratio 0.23. The crystal is so anisotropic that the mean is only a rough guide, since Reuss's and Voigt's bounds put the bulk modulus between 20.1 and 73.9 GPa and the shear modulus between 12.2 and 50.6 GPa."]}, "run_times": {"this_calculation": ["The learned potential PET-OMat, finite-difference Hessian to precondition DFT's relaxation, 9 runs (10 atoms): 9 to 13 s each on 4 vCPUs (AMD EPYC), summing to 98 s.", "VASP, vdW-DF3-opt2 relaxation in a fixed cell for the elastic constants, 9 runs (10 atoms, 180 k-points): from 70 s (2 steps) to 6.0 min (4 steps) on 16 vCPUs, summing to 30 min.", "Together these used 8.0 vCPU-hours."]}}